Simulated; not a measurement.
{"formula": "C8H12BrNO3", "space_group": "P1", "property": "orbital make-up of the electronic states", "method": {"name": "r²SCAN+rVV10, with Löwdin's projections of the states", "program": "our DFT code", "known_error": "In our tests on 61 crystals, our DFT code and VASP agreed within 0.05 eV on a centre and 1 point on a share nine times in ten, but another choice of orbitals often changes a share by 10 to 60% of itself, and typically moves a centre by 0.1 eV, or by 0.3 for an early metal's d and 0.7 for a metal's p."}, "notes": ["Our DFT code projects the states on free atoms' orbitals, made orthogonal by Löwdin's method, and our own script averages over energy, so counts and shares are approximate.", "A shell's centre is the mean energy of the middle 80% of its filled states, over all its element's atoms, and its marks are the means around their 10% and 90% points. Its count includes its share of the bonds, so a formally empty shell has one too.", "Energies are from the valence-band top, and states are counted down to −12 eV. A shell may have gaps between its marks, so its centre is a mean and needn't be a level. Weight in a distant band can pull a mark far out, and the centre too.", "The shares of the highest filled and the lowest empty state are means over any states that are degenerate with them. Those within 0.3 eV can differ, since a flatter band nearby can outweigh that state.", "The rest of the states lies in shells that aren't named, such as most elements' outer s, or in no orbital, as between the atoms.", "These states are calculated without spin–orbit coupling, which would split Br 4p.", "The remaining notes are on the crystal's structure and ground state.", "In a crystal of molecules, the gap in r²SCAN+rVV10 was typically 35 to 45% narrower than by G₀W₀ in our tests."], "caution": "Some of these results are doubtful; see the notes after them.", "values": {"filled_shells": {"C 2p": {"electrons_per_atom": 2.7, "centre_eV": -5.3, "lower_mark_eV": -9.0, "upper_mark_eV": -2.1}, "H 1s": {"electrons_per_atom": 0.7, "centre_eV": -5.31, "lower_mark_eV": -9.6, "upper_mark_eV": -2.7}, "O 2p": {"electrons_per_atom": 4.5, "centre_eV": -3.43, "lower_mark_eV": -8.5, "upper_mark_eV": -0.5}, "N 2p": {"electrons_per_atom": 2.5, "centre_eV": -6.65, "lower_mark_eV": -10.3, "upper_mark_eV": -3.3}, "Br 4p": {"electrons_per_atom": 5.1, "centre_eV": -2.08, "lower_mark_eV": -4.8, "upper_mark_eV": -1.1}}, "shares_within_0.3_eV_of_the_valence_band_top_percent": {"O 2p": 57, "C 2p": 34, "N 2p": 5, "H 1s": 2, "Br 4p": 1, "the rest": 2}, "shares_within_0.3_eV_of_the_conduction_band_bottom_percent": {"C 2p": 42, "N 2p": 26, "O 2p": 14, "H 1s": 6, "Br 4p": 4, "the rest": 8}, "shares_of_the_highest_filled_state_percent": {"O 2p": 57, "C 2p": 33, "N 2p": 5, "H 1s": 2, "Br 4p": 1, "the rest": 2}, "shares_of_the_lowest_empty_state_percent": {"C 2p": 42, "N 2p": 24, "O 2p": 13, "H 1s": 7, "Br 4p": 4, "the rest": 9}}, "structure": {"cell": {"a": 5.573, "b": 7.359, "c": 12.335, "alpha": 101.53, "beta": 102.06, "gamma": 103.22}, "sites": [["C", "1a", 0, 0, 0], ["C", "1a", -0.0093, 0.4763, 0.6707], ["C", "1a", 0.0681, 0.4826, 0.3929], ["C", "1a", 0.1181, 0.4223, 0.5048], ["C", "1a", 0.1178, 0.104, 0.1235], ["C", "1a", 0.1264, 0.6966, 0.4044], ["C", "1a", 0.1846, 0.4248, 0.7567], ["C", "1a", 0.5233, 0.0228, 0.7862], ["C", "1a", 0.5635, 0.8484, 0.176], ["C", "1a", 0.6246, 0.2937, 0.9662], ["C", "1a", 0.659, 0.1013, 0.9129], ["C", "1a", 0.6874, 0.2689, 0.3936], ["C", "1a", 0.7477, 0.8626, 0.001], ["C", "1a", 0.7838, 0.8441, 0.1237], ["C", "1a", 0.8518, 0.6058, 0.7261], ["C", "1a", 0.8799, 0.2562, 0.4929], ["H", "1a", -0.0122, 0.7415, 0.7798], ["H", "1a", 0.0355, 0.7669, 0.4636], ["H", "1a", 0.0804, 0.7303, 0.3223], ["H", "1a", 0.0885, 0.3412, 0.807], ["H", "1a", 0.1286, 0.9275, 0.9651], ["H", "1a", 0.1641, 0.4159, 0.3341], ["H", "1a", 0.2879, 0.3384, 0.7124], ["H", "1a", 0.286, 0.228, 0.1599], ["H", "1a", 0.2975, 0.3831, 0.5227], ["H", "1a", 0.3208, 0.5566, 0.8151], ["H", "1a", 0.3211, 0.0165, 0.772], ["H", "1a", 0.4218, 0.2832, 0.9538], ["H", "1a", 0.4857, 0.1905, 0.3646], ["H", "1a", 0.4956, 0.9739, 0.1693], ["H", "1a", 0.5387, 0.8778, 0.7543], ["H", "1a", 0.6077, 0.1153, 0.737], ["H", "1a", 0.6105, 0.8374, 0.264], ["H", "1a", 0.7061, 0.4015, 0.9247], ["H", "1a", 0.6942, 0.7224, 0.9385], ["H", "1a", 0.7185, 0.3397, 0.0581], ["H", "1a", 0.7139, 0.6357, 0.6601], ["H", "1a", 0.751, 0.5339, 0.7795], ["H", "1a", 0.8471, 0.7167, 0.1326], ["H", "1a", 0.9167, 0.115, 0.4807], ["O", "1a", 0.0703, 0.0579, 0.2992], ["O", "1a", 0.1097, 0.569, 0.5969], ["O", "1a", 0.5692, 0.9677, 0.9759], ["O", "1a", 0.675, 0.4343, 0.2521], ["O", "1a", 0.8069, 0.3029, 0.5971], ["O", "1a", 0.9266, 0.1161, 0.9275], ["N", "1a", 0.0072, 0.0177, 0.19], ["N", "1a", 0.7854, 0.3907, 0.3405], ["Br", "1a", 0.2759, 0.6212, 0.0914], ["Br", "1a", 0.494, 0.8123, 0.4705]], "relaxed_in": "r²SCAN+rVV10", "starting_structure": "a measured one from the Crystallography Open Database"}, "ground_state": {"method": "r²SCAN+rVV10", "program": "our DFT code", "energy_above_hull_meV_per_atom": 326, "magnetic_order": "none"}, "notes_on_the_results": {"notes": ["What a shell has below the lowest energy that is counted, as in the 2s bands of N, O and F, is left out, so its count can be short. That limit may run through a band here, so the marks and centres of N 2p may depend on it.", "The remaining notes are on the crystal's structure and ground state.", "Its volume ends 6% smaller than in the measured structure from which it began. The calculation leaves out thermal and zero-point expansion."]}, "run_times": {"this_property": ["Our DFT code, r²SCAN+rVV10 single point with density of states (50 atoms, 60 k-points, 440-point k-mesh for the density of states): 5.8 min on 16 vCPUs (Intel Xeon)."]}}